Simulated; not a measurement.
{"formula": "SrCuScTe2S", "space_group": "Cmcm", "property": "orbital make-up of the electronic states", "method": {"name": "r²SCAN, with Löwdin's projections of the states", "program": "our DFT code", "known_error": "In our tests on 61 crystals, our DFT code and VASP agreed within 0.05 eV on a centre and 1 point on a share nine times in ten, but another choice of orbitals often changes a share by 10 to 60% of itself, and typically moves a centre by 0.1 eV, or by 0.3 for an early metal's d and 0.7 for a metal's p."}, "notes": ["Our DFT code projects the states on free atoms' orbitals, made orthogonal by Löwdin's method, and our own script averages over energy, so counts and shares are approximate.", "A shell's centre is the mean energy of the middle 80% of its filled states, over all its element's atoms, and its marks are the means around their 10% and 90% points. Its count includes its share of the bonds, so a formally empty shell has one too.", "Energies are from the valence-band top, and states are counted down to −12 eV, or −17 for Sc 3d, Te 5s, Te 5p and S 3p. A shell may have gaps between its marks, so its centre is a mean and needn't be a level. Weight in a distant band can pull a mark far out, and the centre too.", "The shares of the highest filled and the lowest empty state are means over any states that are degenerate with them. Those within 0.3 eV can differ, since a flatter band nearby can outweigh that state.", "The rest of the states lies in shells that aren't named, such as most elements' outer s, or in no orbital, as between the atoms. Most metals' empty p shells aren't projected on, so their neighbours' counts and shares take in part of that weight.", "The empty d shell of Sr is projected on for the shares, and not for the counts.", "The d shells of Sr and Sc are wide enough to take in part of the neighbours' states, so their weight in the filled states can be too high.", "These states are calculated without spin–orbit coupling, which would split Te 5p.", "The remaining notes are on the crystal's structure and ground state.", "r²SCAN puts Cu's and Ag's filled d levels too high, so such a compound's gap is typically 0.6 to 1.1 eV too narrow, and can close."], "values": {"filled_shells": {"Cu 3d": {"electrons_per_atom": 9.8, "centre_eV": -2.38, "lower_mark_eV": -3.8, "upper_mark_eV": -1.1}, "Sc 3d": {"electrons_per_atom": 1.7, "centre_eV": -2.8, "lower_mark_eV": null, "upper_mark_eV": -1.1}, "Te 5s": {"electrons_per_atom": 1.8, "centre_eV": -11.15, "lower_mark_eV": -11.6, "upper_mark_eV": -9.2}, "Te 5p": {"electrons_per_atom": 4.9, "centre_eV": -2.65, "lower_mark_eV": -4.5, "upper_mark_eV": -0.9}, "S 3p": {"electrons_per_atom": 5.1, "centre_eV": -3.87, "lower_mark_eV": -5.3, "upper_mark_eV": -1.3}}, "shares_within_0.3_eV_of_the_valence_band_top_percent": {"Te 5p": 53, "Cu 3d": 23, "S 3p": 17, "Sc 3d": 3, "Sr 4d": 1, "the rest": 2}, "shares_within_0.3_eV_of_the_conduction_band_bottom_percent": {"Sc 3d": 65, "Sr 4d": 17, "Te 5p": 5, "Cu 3d": 3, "S 3p": 3, "the rest": 8}, "shares_of_the_highest_filled_state_percent": {"Te 5p": 55, "Cu 3d": 23, "S 3p": 21, "the rest": 1}, "shares_of_the_lowest_empty_state_percent": {"Sc 3d": 62, "Sr 4d": 21, "Cu 3d": 4, "S 3p": 3, "Te 5p": 2, "the rest": 8}}, "structure": {"cell": {"a": 4.111, "b": 14.204, "c": 10.253}, "sites": [["Sr", "4c", 0, 0.2769, 0.25], ["Cu", "4c", 0, 0.5184, 0.25], ["Sc", "4a", 0, 0, 0], ["Te", "8f", 0, 0.3602, 0.5586], ["S", "4c", 0, 0.9373, 0.25]], "relaxed_in": "r²SCAN", "starting_structure": "a calculated one from the Open Quantum Materials Database"}, "ground_state": {"method": "r²SCAN", "program": "our DFT code", "energy_above_hull_meV_per_atom": 45, "magnetic_order": "none"}, "notes_on_the_results": {"notes": ["Part of Sc 3d lies far down, among the s bands, which pull its lower mark down to −7.7 eV, so that isn't given as a value."]}, "run_times": {"this_property": ["Our DFT code, r²SCAN single point with density of states, 2 runs (12 atoms, 192 k-points, 1,176-point k-mesh for the density of states): 42 to 43 s each on 16 vCPUs (AMD EPYC).", "Of these, the runs added for the analysis of the shells (methods run: r²SCAN) used 11 vCPU-minutes.", "Of these, the runs added for the analysis of the band edges (methods run: r²SCAN) used 11 vCPU-minutes.", "A calculation may also rest on runs that weren't added for it."]}}